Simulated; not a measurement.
{"formula": "Ag2SO3", "space_group": "P2_1/c", "property": "band gap under pressure", "method": {"name": "r²SCAN, from cells of slightly less and more volume with the shape and atoms relaxed, at 0 K", "program": "dft", "known_error": "In our tests of r²SCAN on nine mostly stiff crystals without moments, the gap's dE/d ln V was on average 1.0 eV from the measured one and its dE/dP 7 meV per GPa, though a soft crystal's error per GPa can be many times that."}, "notes": ["The remaining notes are on the crystal's structure and ground state.", "r²SCAN puts Cu's and Ag's filled d levels too high, so such a compound's gap is typically 0.8 to 1.5 eV too narrow, and can close."], "structure": {"cell": {"a": 4.603, "b": 8.01, "c": 10.276, "beta": 111.88}, "sites": [["Ag", "4e", 0.069, 0.0217, 0.2027], ["Ag", "4e", 0.3652, 0.1129, 0.5641], ["S", "4e", 0.313, 0.7076, 0.6201], ["O", "4e", 0.1644, 0.6238, 0.1281], ["O", "4e", 0.3086, 0.6944, 0.4721], ["O", "4e", 0.3462, 0.2196, 0.784]], "relaxed_in": "r²SCAN", "starting_structure": "a measured one from the Crystallography Open Database"}, "values": {"gap_slope_with_pressure_meV_per_GPa": -22.0, "gap_slope_with_log_volume_eV": 1.15, "least_direct_gap_slope_with_log_volume_eV": 1.19, "hydrostatic_bulk_modulus_GPa": 52.4}, "ground_state": {"method": "r²SCAN", "program": "dft", "energy_above_hull_meV_per_atom": 97, "band_gap_eV": 2.54, "magnetic_order": "none"}, "notes_on_the_results": {"notes": ["With 2% less and more volume (steps of 0.02 in ln V), and the shape and atoms relaxed, the pressure changes by +1.11 and −0.99 GPa, which is a bulk modulus of 52.4 GPa. Each 1% of volume changes a by 0.40%, b by 0.20% and c by 0.29%, and the angles too.", "The r²SCAN gap changes by −24 meV when squeezed and by +22 meV when stretched, so dE/d ln V is 1.15 eV and dE/dP is −22.0 meV per GPa.", "The least direct gap changes by −25 meV when squeezed and by +23 meV when stretched, so its dE/d ln V is 1.19 eV and its dE/dP is −22.7 meV per GPa."]}, "run_times": {"this_property": ["r²SCAN relaxation in a fixed cell, 9 runs (24 atoms, 108 k-points): from 26 s (4 steps) to 51 s (8 steps) on 16 vCPUs (AMD EPYC), summing to 5.5 min.", "r²SCAN single point with band energies, 3 runs (24 atoms, bands at 51 k-points): from 11 s (36 k-points) to 13 s (30 k-points) on 16 vCPUs (AMD EPYC), summing to 36 s.", "Together these used 98 vCPU-minutes."]}}